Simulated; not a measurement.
{"formula": "SrGdCuTe3", "space_group": "Cmcm", "property": "effective masses", "method": {"name": "r²SCAN+rVV10 without spin–orbit coupling or phonons, as the bare bands' conductivity masses, averaged over each edge's carriers at 300 K", "program": "The DFT code and BoltzTraP2 26.3.1", "known_error": "We have no test on magnets, whose masses depend strongly on the functional."}, "notes": ["A carrier's mass is the harmonic mean over directions.", "The distance to the next band is the least at one k-point, among the states within 0.1 eV of the edge.", "Spin–orbit coupling on its heavy atoms can change the masses markedly.", "The moments are held in their order, which a real crystal may have lost at 300 K. Another order, even of nearly the same energy, can halve or double a heavy mass.", "Coordinates of k are in the reciprocal axes of the conventional cell.", "The remaining notes are on the crystal's structure and ground state.", "Without spin–orbit coupling, a narrow gap in r²SCAN+rVV10 of a compound of Sb, Te, Hg or Tl can be too wide as well as too narrow.", "With spin–orbit coupling a gap in r²SCAN+rVV10 is usually too narrow, so it needn't be nearer the real one than the gap without.", "r²SCAN+rVV10 can choose the wrong magnetic order, or give one to a crystal that really has none."], "caution": "The crystal's structure or ground state is in some doubt; see the notes after the results.", "structure": {"cell": {"a": 4.342, "b": 14.437, "c": 11.381}, "sites": [["Sr", "4c", 0, 0.2465, 0.25], ["Gd", "4a", 0, 0, 0], ["Cu", "4c", 0, 0.5293, 0.25], ["Te", "4c", 0, 0.9213, 0.25], ["Te", "8f", 0, 0.3582, 0.5681]], "relaxed_in": "r²SCAN+rVV10", "starting_structure": "a calculated one from the Alexandria database"}, "values": {"electron_mass_mₑ": 0.58, "electron_masses_by_direction_mₑ": {"along a": 0.27, "along b": 1.0, "along c": 2.2}, "electron_density_of_states_mass_mₑ": 0.86, "effective_density_of_conduction_states_at_300_K_per_cm3": 2e+19, "conduction_bottom_at": "zone-boundary point k = (0, 1, 0)", "distance_to_the_next_conduction_band_of_its_spin_eV": 0.43, "hole_mass_mₑ": 0.64, "hole_masses_by_direction_mₑ": {"along a": 0.48, "along c": 0.58, "along b": 1.2}, "hole_density_of_states_mass_mₑ": 1.0, "effective_density_of_valence_states_at_300_K_per_cm3": 2.6e+19, "valence_top_at": "Γ", "distance_to_the_next_valence_band_of_its_spin_eV": 0.0}, "ground_state": {"method": "r²SCAN+rVV10", "program": "dft", "energy_above_hull_meV_per_atom": 0, "magnetic_order": "antiferromagnetic", "kind_of_order_is_decided_in_this_method": false}, "notes_on_the_results": {"notes": ["Two bands of one spin meet at the valence top, to within 5 meV.", "The remaining notes are on the crystal's structure and ground state.", "The magnetic order is undecided, since the lowest states are too close to rank with confidence.", "The gap depends on the order: in r²SCAN+rVV10 and on the same k-points, another state, with a net moment of 7.0 μB per formula unit, has a gap that is 0.24 eV narrower."]}, "run_times": {"this_property": ["r²SCAN+rVV10 single point with band energies, 6 runs (12 atoms, 120 k-points, spin-polarised): from 19 s (bands at 53 k-points) to 2.1 min (bands at 320 k-points) on 16 vCPUs, summing to 5.9 min.", "BoltzTraP2, band interpolation and Boltzmann transport (12 atoms, 10 bands, 500 irreducible k-points): 44 s on 4 vCPUs (AMD EPYC).", "Together these used 98 vCPU-minutes."]}}